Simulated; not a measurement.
{"formula": "Ca4Al6O12Te", "space_group": "I-43m", "property": "orbital make-up of the electronic states", "method": {"name": "r²SCAN, with Löwdin's projections of the states", "program": "our DFT code", "known_error": "In our tests on 61 crystals, our DFT code and VASP agreed within 0.05 eV on a centre and 1 point on a share nine times in ten, but another choice of orbitals often changes a share by 10 to 60% of itself, and typically moves a centre by 0.1 eV, or by 0.3 for an early metal's d and 0.7 for a metal's p."}, "notes": ["Our DFT code projects the states on free atoms' orbitals, made orthogonal by Löwdin's method, and our own script averages over energy, so counts and shares are approximate.", "A shell's centre is the mean energy of the middle 80% of its filled states, over all its element's atoms, and its marks are the means around their 10% and 90% points. Its count includes its share of the bonds, so a formally empty shell has one too.", "What a shell has below the lowest energy that is counted, as in the 2s bands of N, O and F, is left out, so its count can be short.", "Energies are from the valence-band top, and states are counted down to −12 eV, or −17 for Te 5s. A shell may have gaps between its marks, so its centre is a mean and needn't be a level. Weight in a distant band can pull a mark far out, and the centre too.", "The shares of the highest filled and the lowest empty state are means over any states that are degenerate with them. Those within 0.3 eV can differ, since a flatter band nearby can outweigh that state.", "The empty d shell of Ca is projected on for the shares, and not for the counts.", "The d shell of Ca is wide enough to take in part of the neighbours' states, so its weight in the filled states can be too high.", "These states are calculated without spin–orbit coupling, which would split Te 5p.", "The remaining notes are on the crystal's structure and ground state.", "The gap in r²SCAN is typically 20 to 30% too narrow, by our tests.", "With spin–orbit coupling a gap in r²SCAN is usually too narrow, so it needn't be nearer the real one than the gap without."], "caution": "Some of these results are doubtful; see the notes after them.", "values": {"filled_shells": {"Al 3p": {"electrons_per_atom": 0.7, "centre_eV": -3.9, "lower_mark_eV": -5.1, "upper_mark_eV": -2.4}, "O 2p": {"electrons_per_atom": 5.3, "centre_eV": -3.0, "lower_mark_eV": -5.2, "upper_mark_eV": -1.7}, "Te 5s": {"electrons_per_atom": 1.8, "centre_eV": -8.57, "lower_mark_eV": -8.6, "upper_mark_eV": -8.5}, "Te 5p": {"electrons_per_atom": 5.3, "centre_eV": -0.06, "lower_mark_eV": -0.1, "upper_mark_eV": 0.0}}, "shares_within_0.3_eV_of_the_valence_band_top_percent": {"Te 5p": 81, "Ca 3d": 9, "O 2p": 4, "Al 3p": 1, "the rest": 6}, "shares_within_0.3_eV_of_the_conduction_band_bottom_percent": {"Te 5s": 6, "Al 3p": 2, "O 2p": 2, "Ca 3d": 1, "Te 5p": 1, "the rest": 89}, "shares_of_the_highest_filled_state_percent": {"Te 5p": 85, "Ca 3d": 8, "O 2p": 2, "Al 3p": 1, "the rest": 4}, "shares_of_the_lowest_empty_state_percent": {"Te 5s": 7, "Ca 3d": 1, "the rest": 92}}, "structure": {"cell": {"a": 9.16}, "sites": [["Ca", "8c", 0.1968, 0.1968, 0.1968], ["Al", "12d", 0.25, 0.5, 0], ["O", "24g", 0.1504, 0.1504, 0.4372], ["Te", "2a", 0, 0, 0]], "relaxed_in": "r²SCAN", "starting_structure": "a calculated one from the Materials Project"}, "ground_state": {"method": "r²SCAN", "program": "our DFT code", "energy_above_hull_meV_per_atom": 0, "magnetic_order": "none"}, "notes_on_the_results": {"notes": ["The rest of the states lies in shells that aren't named, such as most elements' outer s, or in no orbital, as between the atoms. At the conduction-band bottom it is so large that the named shells are a poor description. Most metals' empty p shells aren't projected on, so their neighbours' counts and shares take in part of that weight."]}, "run_times": {"this_property": ["Our DFT code, r²SCAN single point with density of states, 2 runs (23 atoms, 4×4×4 k-mesh, 9×9×9 k-mesh for the density of states): 20 to 38 s each on 16 vCPUs.", "Of these, the runs added for the analysis of the shells used 5.3 vCPU-minutes.", "Of these, the runs added for the analysis of the band edges used 10 vCPU-minutes."]}}